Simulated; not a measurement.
{"formula": "Na4Si2S5", "space_group": "P-1", "property": "electric field gradients and quadrupole couplings", "method": {"name": "r²SCAN", "program": "dft", "known_error": "In our tests on 74 crystals, 83 quadrupole couplings of various elements lay typically 10% from the measured ones, and within 25% four times in five, though small ones can be far off."}, "notes": ["The gradients are for atoms at rest. Vzz is the tensor's principal value of largest size. A coupling is the size of eQVzz/h, for the isotope's tabulated quadrupole moment Q (Stone, IAEA, INDC(NDS)-0833, 2021). A site's number counts its element's sites in the structure's order.", "The remaining notes are on the crystal's structure and ground state.", "The gap in r²SCAN is typically 20 to 30% too narrow, by our tests."], "caution": "Some of these results are doubtful; see the notes after them.", "values": {"sites": {"Na1": {"Vzz_1e21_V_per_m2": -0.58, "asymmetry": 0.77, "Vzz_axis": "at 39° to its shortest bond (to S)", "isotope": "23Na", "quadrupole_coupling_size_MHz": 1.47, "highest_NQR_line_MHz": 0.804}, "Na2": {"Vzz_1e21_V_per_m2": 1.23, "asymmetry": 0.54, "Vzz_axis": "towards a neighbouring S", "isotope": "23Na", "quadrupole_coupling_size_MHz": 3.09, "highest_NQR_line_MHz": 1.62}, "Na3": {"Vzz_1e21_V_per_m2": -1.05, "asymmetry": 0.76, "Vzz_axis": "towards a neighbouring S", "isotope": "23Na", "quadrupole_coupling_size_MHz": 2.63, "highest_NQR_line_MHz": 1.43}, "Na4": {"Vzz_1e21_V_per_m2": -0.196, "asymmetry": 0.87, "Vzz_axis": "at 42° to its shortest bond (to S)", "isotope": "23Na", "quadrupole_coupling_size_MHz": 0.492, "highest_NQR_line_MHz": 0.275}, "Na5": {"Vzz_1e21_V_per_m2": -0.81, "asymmetry": 0.31, "Vzz_axis": "at 12° to its shortest bond (to S)", "isotope": "23Na", "quadrupole_coupling_size_MHz": 2.03, "highest_NQR_line_MHz": 1.03}, "Si1": {"Vzz_1e21_V_per_m2": 4.33, "asymmetry": 0.73}, "Si2": {"Vzz_1e21_V_per_m2": 4.42, "asymmetry": 0.75}, "S1": {"Vzz_1e21_V_per_m2": 11.1, "asymmetry": 0.26, "isotope": "33S", "quadrupole_coupling_size_MHz": 18.6, "highest_NQR_line_MHz": 9.42}, "S2": {"Vzz_1e21_V_per_m2": 11.1, "asymmetry": 0.2, "isotope": "33S", "quadrupole_coupling_size_MHz": 18.7, "highest_NQR_line_MHz": 9.41}, "S3": {"Vzz_1e21_V_per_m2": 11.4, "asymmetry": 0.25, "isotope": "33S", "quadrupole_coupling_size_MHz": 19.2, "highest_NQR_line_MHz": 9.68}, "S4": {"Vzz_1e21_V_per_m2": -10.7, "asymmetry": 0.9, "isotope": "33S", "quadrupole_coupling_size_MHz": 18.0, "highest_NQR_line_MHz": 10.1}, "S5": {"Vzz_1e21_V_per_m2": 11.2, "asymmetry": 0.16, "isotope": "33S", "quadrupole_coupling_size_MHz": 18.8, "highest_NQR_line_MHz": 9.46}}}, "structure": {"cell": {"a": 6.736, "b": 7.711, "c": 10.028, "alpha": 73.37, "beta": 70.35, "gamma": 80.82}, "sites": [["Na", "1a", 0, 0, 0], ["Na", "1h", 0.5, 0.5, 0.5], ["Na", "2i", 0.078, 0.4816, 0.3153], ["Na", "2i", 0.204, 0.0018, 0.5949], ["Na", "2i", 0.27, 0.509, 0.899], ["Si", "2i", 0.3806, 0.1548, 0.1655], ["Si", "2i", 0.4263, 0.8403, 0.2273], ["S", "2i", 0.0739, 0.2425, 0.1524], ["S", "2i", 0.1753, 0.7486, 0.4177], ["S", "2i", 0.2729, 0.2488, 0.7498], ["S", "2i", 0.3748, 0.7487, 0.0494], ["S", "2i", 0.4548, 0.247, 0.3199]], "relaxed_in": "r²SCAN", "starting_structure": "a guess, made by putting other elements into another crystal's structure, and relaxing or resizing it with learned potentials"}, "ground_state": {"method": "r²SCAN", "program": "dft", "energy_above_hull_meV_per_atom": 0, "magnetic_order": "none"}, "notes_on_the_results": {"notes": ["Where the asymmetry is near 1, Vzz's sign and axis say little."]}, "run_times": {"this_property": ["r²SCAN single point with electric field gradients (22 atoms, 96 k-points): 14 s on 16 vCPUs (Intel Xeon)."]}}